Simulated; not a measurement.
{"property": "formation energy and charge levels of a defect in a 2D semiconductor or insulator", "host": "monolayer ZrSe₂ (1T)", "formula": "ZrSe2", "defect": "an adatom of Ru", "symbol": "Ru_ad", "series": ["Adatoms on monolayer ZrSe₂, with what is put in changing", "Monolayers with Ru as an adatom, with the host changing"], "method": "Plane-wave PAW DFT in our DFT code, on a free-standing monolayer that repeats only in its plane, with no symmetry and no vibrations. r²SCAN+rVV10 made 120 rough relaxations in a cell of 36 sites at one k-point, from different sites, remade bonds, random moves and net spins, and from the lowest neutral shapes among 120 relaxations in a learned potential. The search had no starts from the learned potential PET-MAD. In 3,051 other cases its starts gave a neutral form over 0.1 eV (4% of a typical gap) below the other first starts' in 1.0%, and such a form of another defect in 2.4%. That test covered only neutral states. r²SCAN+rVV10 relaxed the lowest few at each charge in the main cell of 108 sites at Γ, and HSE06, which has no dispersion here, relaxed the lowest few of those, and each charge's shape at the next. r²SCAN+rVV10 also tried HSE06's lowest. rev-vdW-DF2 relaxed only r²SCAN+rVV10's lowest, or failing that HSE06's. Each of these three functionals has its own lattice, which is held. Forces were brought under 0.025 eV/Å. The charges from −2 to +2 were tried. The screened hybrid is a single point on HSE06's structure. It is r²SCAN with a share of exact exchange that follows the sheet's calculated screening, from 7% at short range to 100% at long range. Spin–orbit coupling is only in the values that name it, which are single points with any moment along the normal. Each listed charge's lowest state in the main cell was tested by our DFT code's search for lower electronic states. A charged cell is corrected to a lone defect by our own form of the dielectric-slab correction (after Komsa and others, Phys. Rev. X 4, 031044), with r²SCAN+rVV10's static polarisabilities and the far atoms' potentials.", "lab_check_and_known_error": "This kind missed its lab check for levels, sites and ionisation energies, and passed it for the type of doping. The levels were measured by tunnelling in Mo and W dichalcogenides on substrates, while these sheets are free, and are themselves uncertain by 0.1 to 0.35 eV. With spin–orbit shifts added, HSE06's one-electron levels missed 21 measured depths by 0.30 eV on average (14% of the gap, against a mark of 10%), mostly by being shallower, and ordered 87% of clearly different pairs rightly. Its charge transition levels missed 12 by 0.29 eV (15%), the screened hybrid's by 0.27 (14%), and both ordered only 55% rightly. HSE06 had the measured type of doping in 24 of 26 cases, and the site, shape or spin in 10 of 14, some of them measured on thicker crystals, and two hosts' ionisation energies missed by 3% on average. Before doubtful measurements were set aside those were 25 of 29, 10 of 15 and, for three hosts, 6%. No formation energy was checked against a measurement. In r²SCAN+rVV10, and mostly in Mo and W dichalcogenides, a cell about twice as large moved formation energies and levels by 0.02 eV on average (under 1% of the mean energy or gap), though a shallow carrier's can move by 0.2. In that functional VASP repeated 49 formation energies to 0.02 eV on average (0.7% of their mean size), and 99 levels to under 0.01 eV (0.3% of the gap). In 59 cases from across this kind, a search with three times the starts found an HSE06 state that was over 0.1 eV lower (4% of a typical gap) at 10 of 195 charges, by up to 0.85 eV, though at none in a Mo or W dichalcogenide.", "definitions": "A defect counts as named while its guests stay near their sites and no other atom leaves its own by most of a bond. Other defects of the same atoms, such as swaps, weren't searched in full. Charge transition levels are thermodynamic, between the lowest shapes and spins found at each charge, and include the weakly screened energy of charging a sheet in vacuum. Of the band gaps, only the screened hybrid's and G₀W₀'s have that energy too, so a level just beyond another method's edge (a negative depth) can be inside a free sheet's gap. The screened hybrid's depths can be a few tenths of an eV too large, as its gap is mostly wider than G₀W₀'s and lacks spin–orbit coupling. A substrate or a dielectric would narrow the gap, and make donors and acceptors shallower. A carrier spreads over the cell if its mean weight on the outer half of the atoms is over 60% of that on all. A charge that is only such a carrier isn't counted, and a method that doesn't hold a charge has no value for its levels. A defect that is positive at mid-gap acts as a donor, and one that is negative as an acceptor, while a neutral one may still be a deep trap. There two charges are given where a level lies within 0.1 eV, and a neutral defect's spread carrier counts as given up. The screening length is 2π times the in-plane polarisability. One-electron levels are Kohn–Sham eigenvalues above that method's valence band, aligned by the far atoms with no charge correction. They're among the ten bands on either side of the last filled one, less those that spread over the cell. Without spin or spin–orbit coupling each holds two electrons. HSE06's solid reservoirs have r²SCAN+rVV10's cells, which are scaled to its own minimum unless they hold layers, chains or molecules. In a limit that is rich in one of the host's elements, the monolayer sets the other's, and no further compound is considered. A method in which the monolayer is unstable against its elements has no such limits. Heights count from the bent sheet, and nearest atoms are in Å from the defect's middle, with z along the normal. Moments are Hirshfeld's. A small v is a vacancy.", "notes": ["HSE06 suits metals poorly, so its formation energies that rest on metallic Ru are less sure, though the levels don't rest on that. In HSE06, r²SCAN+rVV10 and rev-vdW-DF2 that metal has a cohesion of about 5.3, 6.7 and 7.2 eV an atom.", "Ru_ad(+1) is counted, in r²SCAN+rVV10 and the runs that start from it, with a net spin of 1 μB and another shape. There: One Ru lies 0.51 Å beyond the sheet's outer plane of atoms, in line with a site of Se on the sheet's far side along the normal, with 3 Se at 2.41 Å and 3 Zr at 2.91 (×2) and 2.92 Å.", "At the charge -1, HSE06 didn't hold a further electron at the defect.", "In HSE06 the charge +2 is stable over less than 0.15 eV, which is within the method's error.", "In the screened hybrid the charge +1 is stable over less than 0.15 eV, which is within the method's error.", "In the screened hybrid the charge -2 is stable over less than 0.15 eV, which is within the method's error."], "host_values": {"lattice_constants_Å": {"HSE06": [3.792], "r²SCAN+rVV10": [3.793], "rev-vdW-DF2": [3.777]}, "bonds_in_HSE06_Å": {"Zr–Se": [2.69]}, "band_gap_eV": {"HSE06": 1.21, "screened hybrid": 1.82, "r²SCAN+rVV10": 0.84, "rev-vdW-DF2": 0.46, "r²SCAN+rVV10 with spin–orbit coupling": 0.69, "G₀W₀ from r²SCAN, on HSE06's structure": 1.74}, "valence_band_from_the_vacuum_eV": {"HSE06": -6.18, "screened hybrid": -6.5, "r²SCAN+rVV10": -5.99, "rev-vdW-DF2": -5.76, "r²SCAN+rVV10 with spin–orbit coupling": -5.83}, "static_screening_length_in_r²SCAN+rVV10_Å": 169.1, "carriers_trapped_by_the_perfect_sheet": {"about": "In the same cells and methods, the sheet with no defect was searched for a pair of holes or of electrons that traps itself, from joined atoms and broken bonds, and in HSE06 for a single carrier, from a few distortions. A positive depth means that they are lower trapped than in the band, and a negative one that the state is metastable. No barrier to trapping was calculated, and none of this was checked against a measurement.", "states": [{"carriers": "two holes", "structure_in_HSE06": "Of the host's atoms, these have drawn together: Se–Se from 3.79 to 2.39 Å. Of the host's atoms, these have drawn apart: Se–Zr from 2.69 to 3.69 Å (×2). The sheet bends by 0.3 Å across the cell.", "transition": "(+2/0)", "above_the_valence_band_eV": {"HSE06": -0.48, "screened hybrid": -0.25, "r²SCAN+rVV10": -0.73}}]}, "formation_energy_eV_per_formula_unit": {"HSE06": -4.71, "r²SCAN+rVV10": -4.49, "rev-vdW-DF2": -3.9}}, "formation_energy_when_neutral_eV": {"from hcp Ru": {"HSE06": 1.35, "r²SCAN+rVV10": 1.93, "rev-vdW-DF2": 1.95}}, "energy_released_as_the_free_neutral_atom_joins_the_sheet_eV": {"HSE06": 3.93, "r²SCAN+rVV10": 4.74, "rev-vdW-DF2": 5.21}, "charge_with_the_Fermi_level_at_mid_gap": {"HSE06": "0", "screened hybrid": "0", "r²SCAN+rVV10": "0", "rev-vdW-DF2": "0"}, "charges_stable_within_the_gap": {"HSE06": [2, 1, 0], "screened hybrid": [2, 1, 0, -2]}, "charge_transition_levels": [{"transition": "(+2/+1)", "caution": "Some of these results are doubtful; see the notes after them.", "from_the_vacuum_eV": {"HSE06": -6.16, "screened hybrid": -6.21, "r²SCAN+rVV10": -6.14, "rev-vdW-DF2": -6.14}, "above_the_valence_band_eV": {"HSE06": 0.02, "screened hybrid": 0.29, "r²SCAN+rVV10": -0.15, "rev-vdW-DF2": -0.38}, "below_the_conduction_band_eV": {"HSE06": 1.19, "screened hybrid": 1.54, "r²SCAN+rVV10": 0.99, "rev-vdW-DF2": 0.83}, "notes_on_the_results": {"caution": ["At the charge +1, r²SCAN+rVV10 has another shape or spin than HSE06, and rev-vdW-DF2 starts from that."]}}, {"transition": "(+1/0)", "caution": "Some of these results are doubtful; see the notes after them.", "from_the_vacuum_eV": {"HSE06": -6.01, "screened hybrid": -6.07, "r²SCAN+rVV10": -5.99, "rev-vdW-DF2": -5.74}, "above_the_valence_band_eV": {"HSE06": 0.17, "screened hybrid": 0.42, "r²SCAN+rVV10": 0.0, "rev-vdW-DF2": 0.02}, "below_the_conduction_band_eV": {"HSE06": 1.04, "screened hybrid": 1.4, "r²SCAN+rVV10": 0.84, "rev-vdW-DF2": 0.43}, "notes_on_the_results": {"caution": ["The defect overlaps its images, so this value depends on the cell's size. In r²SCAN+rVV10 it moves by -0.16 eV from Γ to the zone's boundary. At the charge +1, r²SCAN+rVV10 has another shape or spin than HSE06, and rev-vdW-DF2 starts from that."]}}, {"transition": "(0/-2)", "caution": "Some of these results are doubtful; see the notes after them.", "from_the_vacuum_eV": {"HSE06": -4.71, "screened hybrid": -4.78, "r²SCAN+rVV10": -4.85, "rev-vdW-DF2": -5.06, "r²SCAN+rVV10 with spin–orbit coupling": -4.85}, "above_the_valence_band_eV": {"HSE06": 1.47, "screened hybrid": 1.72, "r²SCAN+rVV10": 1.14, "rev-vdW-DF2": 0.7, "r²SCAN+rVV10 with spin–orbit coupling": 0.99}, "below_the_conduction_band_eV": {"HSE06": -0.26, "screened hybrid": 0.11, "r²SCAN+rVV10": -0.3, "rev-vdW-DF2": -0.24, "r²SCAN+rVV10 with spin–orbit coupling": -0.3}, "notes_on_the_results": {"caution": ["At the charge -2 the carrier is lower when spread over the cell in r²SCAN+rVV10, where a higher state that holds it is counted. In the screened hybrid the two carriers come together (negative U), as no stable state was found at the charge -1."]}}], "agreement_of_the_methods": "HSE06, r²SCAN+rVV10 and rev-vdW-DF2 agree on the sign of the formation energy from the elements, and span 0.60 eV, or 31% of the largest. HSE06, screened hybrid, r²SCAN+rVV10 and rev-vdW-DF2 agree on its charge at mid-gap. From the vacuum, the 4 functionals' (+2/+1) levels span 0.07 eV, or 6% of HSE06's gap. From the vacuum, the 4 functionals' (+1/0) levels span 0.33 eV, or 27% of HSE06's gap. From the vacuum, the 4 functionals' (0/-2) levels span 0.35 eV, or 29% of HSE06's gap.", "states": [{"charge": 2, "method": "HSE06", "net_spin_μB": 2, "structure": "One Ru lies 1.43 Å from the sheet's middle plane, in line with a site of Se on the sheet's far side along the normal, with 4 Se at 2.39 (×3) and 2.50 Å and 3 Zr at 2.86 Å. The sheet bends by 0.2 Å across the cell.", "largest_moments_μB": ["Ru 0.97", "Se 0.15", "Se 0.15", "Se 0.15", "Zr 0.06", "Zr 0.06", "Zr 0.06"], "Bader_charges_e": ["Ru +0.10"], "one_electron_levels_in_the_gap_eV": {"HSE06": ["1.05: up, empty, 48% on Zr, 38% on Se, 13% on Ru", "0.92 (×2): down, empty, 42% on Se, 31% on Zr, 27% on Ru"], "r²SCAN+rVV10 with spin–orbit coupling": ["0.34: empty", "0.39: empty", "0.52: empty"]}, "charge_correction_eV": 1.68, "nearest_atoms": ["Ru 0.00 0.00 1.59", "Se 2.06 1.19 1.77", "Se 0.00 -2.38 1.77", "Se -2.06 1.19 1.77", "Se 0.00 0.00 -0.91", "Zr 2.14 -1.24 0.16", "Zr 0.00 2.48 0.15", "Zr -2.15 -1.24 0.15"], "next_states_found": [{"higher_by_eV": {"HSE06": 0.25}, "net_spin_μB": 2, "structure": "One Ru lies 0.07 Å beyond the sheet's outer plane of atoms, in line with a site of Se on the sheet's far side along the normal, with 4 Se at 2.39, 2.41 (×2) and 2.91 Å and 3 Zr at 2.88 Å."}, {"higher_by_eV": {"HSE06": 0.33}, "net_spin_μB": 0, "structure": "One Ru lies 0.47 Å beyond the sheet's outer plane of atoms, in line with a site of Se on the sheet's far side along the normal, with 3 Se at 2.33 Å and 3 Zr at 2.96 Å."}]}, {"charge": 1, "method": "HSE06", "net_spin_μB": 3, "structure": "One Ru lies 0.14 Å beyond the sheet's outer plane of atoms, in line with a site of Se on the sheet's far side along the normal, with 4 Se at 2.44 (×3) and 2.94 Å and 3 Zr at 2.85 Å. The sheet bends by 0.2 Å across the cell.", "largest_moments_μB": ["Ru 2.14", "Se 0.19", "Se 0.12", "Se 0.12", "Se 0.12"], "Bader_charges_e": ["Ru +0.15"], "one_electron_levels_in_the_gap_eV": {"HSE06": []}, "charge_correction_eV": 0.44, "nearest_atoms": ["Ru 0.00 0.00 1.89", "Se 2.11 1.22 1.82", "Se 0.00 -2.44 1.82", "Se -2.11 1.22 1.82", "Zr 0.00 2.34 0.26", "Zr 2.03 -1.17 0.26", "Zr -2.03 -1.17 0.26", "Se 0.00 0.00 -1.05"], "next_states_found": [{"higher_by_eV": {"HSE06": 0.08}, "net_spin_μB": 1, "structure": "One Ru lies 1.39 Å from the sheet's middle plane, in line with a site of Se on the sheet's far side along the normal, with 4 Se at 2.36, 2.45 (×2) and 2.50 Å and 3 Zr at 2.76 (×2) and 2.84 Å. The sheet bends by 0.2 Å across the cell."}, {"higher_by_eV": {"HSE06": 0.16}, "net_spin_μB": 1, "structure": "One Ru lies 0.53 Å beyond the sheet's outer plane of atoms, in line with a site of Se on the sheet's far side along the normal, with 3 Se at 2.40 Å and 3 Zr at 2.91 and 2.93 (×2) Å."}]}, {"charge": 0, "method": "HSE06", "net_spin_μB": 2, "structure": "One Ru lies 0.56 Å beyond the sheet's outer plane of atoms, in line with a site of Se on the sheet's far side along the normal, with 3 Se at 2.44 Å and 3 Zr at 2.90 Å. The sheet bends by 0.2 Å across the cell.", "largest_moments_μB": ["Ru 1.72", "Se 0.08", "Se 0.08", "Se 0.08"], "Bader_charges_e": ["Ru +0.02"], "one_electron_levels_in_the_gap_eV": {"HSE06": [], "r²SCAN+rVV10 with spin–orbit coupling": []}, "nearest_atoms": ["Ru 0.00 0.00 2.26", "Se 2.07 1.20 1.78", "Se 0.00 -2.40 1.78", "Se -2.07 1.20 1.78", "Zr 0.00 2.10 0.26", "Zr 1.82 -1.05 0.27", "Zr -1.82 -1.05 0.27", "Se 0.00 0.00 -1.43"], "next_states_found": [{"higher_by_eV": {"HSE06": 0.54}, "net_spin_μB": 2, "structure": "One Ru lies 1.55 Å from the sheet's middle plane, in line with a site of Se on the sheet's far side along the normal, with 4 Se at 2.44 (×3) and 2.80 Å and 3 Zr at 2.74, 2.76 and 2.78 Å. The sheet bends by 0.2 Å across the cell."}]}, {"charge": -2, "method": "HSE06", "net_spin_μB": 0, "structure": "One Ru lies 0.32 Å beyond the sheet's outer plane of atoms, in line with a site of Se on the sheet's far side along the normal, with 3 Se at 2.42 Å and 3 Zr at 2.71 Å. The sheet bends by 0.2 Å across the cell.", "Bader_charges_e": ["Ru -0.39"], "one_electron_levels_in_the_gap_eV": {"HSE06": ["0.57 (×2): filled, 40% on Ru, 36% on Se, 24% on Zr"], "r²SCAN+rVV10 with spin–orbit coupling": ["0.43 (×4): filled"]}, "charge_correction_eV": 1.62, "nearest_atoms": ["Ru 0.00 0.00 2.04", "Se 2.08 1.20 1.84", "Se 0.00 -2.41 1.84", "Se -2.09 1.20 1.83", "Zr 1.77 -1.02 0.25", "Zr 0.00 2.04 0.25", "Zr -1.77 -1.02 0.25", "Se 0.00 0.00 -1.54"]}], "lowest_neutral_shapes_of_the_search": [{"method": "r²SCAN+rVV10, roughly, in the small cell", "above_the_lowest_eV": 0.0, "net_spin_μB": 2, "structure": "One Ru lies 0.52 Å beyond the sheet's outer plane of atoms, in line with a site of Se on the sheet's far side along the normal, with 3 Se at 2.43 Å and 3 Zr at 2.89 Å."}, {"method": "r²SCAN+rVV10, roughly, in the small cell", "above_the_lowest_eV": 0.54, "net_spin_μB": 2, "structure": "One Ru lies 1.53 Å from the sheet's middle plane, in line with a site of Se on the sheet's far side along the normal, with 4 Se at 2.42 (×3) and 2.87 Å and 3 Zr at 2.75 (×2) and 2.80 Å."}, {"method": "r²SCAN+rVV10, roughly, in the small cell", "above_the_lowest_eV": 0.72, "net_spin_μB": 2, "structure": "One Ru lies 0.78 Å beyond the sheet's outer plane of atoms, in line with a site of Zr along the normal, with 1 Zr at 2.43 Å and 3 Se at 2.46 Å."}], "run_times": ["r²SCAN+rVV10 single point in our DFT code (36 atoms): 15 s on 4 vCPUs (AMD EPYC).", "r²SCAN+rVV10 rough relaxations of the search, up to eight in turn, in our DFT code, 23 runs (37 atoms): 72 to 3,886 s each on 4 vCPUs (AMD EPYC 9755).", "relaxations with a learned potential, and not DFT (37 atoms): 5 s on one shared H100.", "r²SCAN+rVV10 single point in our DFT code, 6 runs (108 to 109 atoms): 42 to 341 s each on 16 vCPUs (AMD EPYC, AMD EPYC 9755).", "r²SCAN+rVV10 relaxation in our DFT code, 13 runs (109 atoms): 159 to 673 s each on 16 vCPUs (AMD EPYC 9755, Intel Xeon 6975P-C).", "HSE06 single point in our DFT code (108 atoms): 16 s on one H200.", "HSE06 relaxation in our DFT code, 12 runs (109 atoms): 20 to 47 s each on one H100.", "HSE06 search for a lower electronic state in our DFT code, 5 runs (109 atoms): 38 to 83 s each on one H100.", "r²SCAN+rVV10 search for a lower electronic state in our DFT code, 6 runs (109 atoms): 373 to 2,015 s each on 16 vCPUs (AMD EPYC 9755).", "screened hybrid single point in our DFT code (108 atoms): 32 s on one H200.", "screened hybrid single point with a search for a lower electronic state in our DFT code, 4 runs (109 atoms): 70 to 131 s each on one H100.", "rev-vdW-DF2 single point in our DFT code (108 atoms): 57 s on 16 vCPUs (AMD EPYC).", "rev-vdW-DF2 relaxation with a search for a lower electronic state in our DFT code, 4 runs (109 atoms): 187 to 534 s each on 16 vCPUs (AMD EPYC 9755).", "r²SCAN+rVV10 spin–orbit single point in our DFT code (108 atoms): 15 s on one H200.", "r²SCAN+rVV10 spin–orbit single point with a search for a lower electronic state in our DFT code, 4 runs (109 atoms): 28 to 53 s each on one H100."]}